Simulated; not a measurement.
{"formula": "CuAmW2O8", "space_group": "P-1", "property": "Bader charges", "method": {"name": "r²SCAN, with Bader's analysis of the density", "program": "our DFT code", "known_error": "In our tests on over 100 crystals, our DFT code's and VASP's mean charges of an element differed by 0.01 e in the median, and by about 0.3 e at most, in perchlorates, where our DFT code's match a calculation with all the electrons."}, "notes": ["Sites are numbered by element in the order of the structure's list, and are given only where an element's atoms differ by 0.05 e or more.", "A Bader charge is not an oxidation state: in a salt it's usually smaller, and in an alloy it also counts how the atoms share the space.", "Our own script averages the atoms' charges, and gives any maximum of the density on a bond between two like atoms of a non-metal or metalloid to those atoms.", "The values leave out spin–orbit coupling.", "The remaining notes are on the crystal's structure and ground state.", "Nearly all the compounds of Am from which the hull is built are copies of like elements' compounds, so a missing competing phase is likelier than usual.", "r²SCAN binds monovalent Cu in oxides too weakly against divalent Cu and the metal, by about 0.1 eV for each Cu atom in our test against measurement. So it makes Cu₂O unstable against CuO and Cu, though the real one is stable.", "A partly filled 5f shell has several states in r²SCAN, and a calculation can end in one that is up to 0.1 eV per atom above the lowest, with another gap and another ranking of the magnetic orders. In our tests against measurement, r²SCAN bound trivalent americium too weakly, by about 0.8 eV for each Am atom, and tetravalent by 0.4. So it can make americium divalent where it really isn't.", "The ground state's moments on americium are the spins alone, without the orbital moments that spin–orbit coupling brings. In trivalent americium, the usual kind, the orbital moment cancels the spin, so americium may really have no moment.", "r²SCAN puts the filled 5f levels of americium too high and the empty ones too low, so the real gap may be much wider than r²SCAN's, as it was by 1.5 to 2 eV in our tests of three dioxides.", "The ground state's two gaps alone don't show whether spin–orbit coupling has inverted the bands.", "r²SCAN can choose the wrong magnetic order, or give one to a crystal that really has none."], "caution": "The crystal's structure or ground state is in some doubt; see the notes after the results.", "structure": {"cell": {"a": 7.197, "b": 7.396, "c": 7.527, "alpha": 115.29, "beta": 115.45, "gamma": 91.76}, "sites": [["Cu", "2i", 0.2217, 0.1818, 0.4588], ["Am", "2i", 0.1773, 0.7804, 0.9531], ["W", "2i", 0.2731, 0.7976, 0.5343], ["W", "2i", 0.3541, 0.3972, 0.2005], ["O", "2i", 0.0551, 0.8078, 0.5945], ["O", "2i", 0.1463, 0.49, 0.3018], ["O", "2i", 0.176, 0.1409, 0.0482], ["O", "2i", 0.1993, 0.8666, 0.3157], ["O", "2i", 0.287, 0.4861, 0.0054], ["O", "2i", 0.3891, 0.668, 0.7605], ["O", "2i", 0.4713, 0.03, 0.7702], ["O", "2i", 0.4811, 0.3263, 0.5109]], "relaxed_in": "r²SCAN", "starting_structure": "a guess, made by putting other elements into another crystal's structure, with its cell estimated from like compounds, by learned potentials and a fit to DFT's volumes"}, "values": {"mean_charges_e": {"Cu": 0.84, "Am": 2.24, "W": 3.04, "O": -1.15}, "charges_of_unlike_sites_e": {"O1": -1.12, "O2": -1.22, "O3": -1.14, "O4": -1.11, "O5": -1.04, "O6": -1.19, "O7": -1.09, "O8": -1.25}, "mean_basin_volumes_Å3": {"Cu": 13.8, "Am": 17.2, "W": 9.3, "O": 13.5}}, "ground_state": {"method": "r²SCAN", "program": "our DFT code", "energy_above_hull_meV_per_atom": 7, "magnetic_order": "antiferromagnetic", "kind_of_order_is_decided_in_this_method": false}, "notes_on_the_results": {"notes": ["The remaining notes are on the crystal's structure and ground state.", "The magnetic order is undecided, since the lowest states are too close to rank with confidence."]}, "run_times": {"this_property": ["Our DFT code, r²SCAN single point with Bader charges (24 atoms, 120 k-points, spin-polarised): 3.5 min on 16 vCPUs (Intel Xeon)."]}}